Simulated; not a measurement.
{"formula": "BaTeS2", "space_group": "Imm2", "property": "electronic permittivity and Born charges", "method": {"name": "HSE06 perturbation theory, with the ions held, on the structure from r²SCAN+rVV10", "program": "dft", "known_error": "In our tests of HSE06 on 19 crystals without moments, the electronic permittivity was typically 2% from the measured one, and at worst 35% too low."}, "notes": ["The indices and the reflectance, at normal incidence, hold well below the gap and above the vibrations, and the polarisability is by Clausius and Mossotti's relation. A single permittivity is a mean over directions, and the single index and the reflectance follow from the mean electronic permittivity. The principal indices are listed lowest first, and the birefringence is their spread.", "Tensors have x along a and y in the plane of a and b, and a Born tensor is that of the atom at its site's listed position, with a row for each direction of the field.", "The structure's stability wasn't tested in HSE06.", "The values leave out spin–orbit coupling.", "The remaining notes are on the crystal's structure and ground state.", "Without spin–orbit coupling, a narrow gap in r²SCAN+rVV10 of a compound of Sb, Te, Hg or Tl can be too wide as well as too narrow."], "caution": "Some of these results are doubtful; see the notes after them.", "values": {"electronic_permittivity": 5.35, "refractive_index": 2.31, "principal_refractive_indices": [2.194, 2.262, 2.473], "birefringence": 0.279, "reflectance_below_the_gap": 0.157, "electronic_polarisability_Å3_per_formula_unit": 17.2, "electronic_permittivity_tensor": [[4.81, 0, 0], [0, 6.11, 0], [0, 0, 5.12]], "born_charges_e": [{"site": "Ba", "mean": 2.68, "tensor": [[2.94, 0, 0], [0, 2.61, 0], [0, 0, 2.49]]}, {"site": "Te", "mean": 0.47, "tensor": [[-0.5, 0, 0], [0, 1.64, 0], [0, 0, 0.26]]}, {"site": "S", "mean": -1.57, "tensor": [[-1.22, 0, 0], [0, -2.12, 0.18], [0, -0.11, -1.38]]}]}, "structure": {"cell": {"a": 5.018, "b": 8.851, "c": 5.477}, "sites": [["Ba", "2a", 0, 0, 0], ["Te", "2b", 0, 0.5, 0.0164], ["S", "4d", 0, 0.3016, 0.3168]], "relaxed_in": "r²SCAN+rVV10", "starting_structure": "a calculated one from the Alexandria database"}, "ground_state": {"method": "r²SCAN+rVV10", "program": "dft", "energy_above_hull_meV_per_atom": 62, "magnetic_order": "none"}, "notes_on_the_results": {"notes": ["The field's k-mesh was a little too coarse. So HSE06's response is corrected by two thirds of the change that r²SCAN shows from that mesh to a converged one, since HSE06's electronic permittivity changed by about that share in our tests. Uncorrected, the mean electronic permittivity is 5.23.", "Where the gap without exact exchange is narrow or closed, as it is here, HSE06's electronic permittivity can be far off.", "The remaining notes are on the crystal's structure and ground state.", "The crystal's relaxation moved far from the starting structure.", "The crystal's relaxation began in space group Cm with 4 atoms in the primitive cell, and ended within 0.03 Å of the higher symmetry of space group Imm2."]}, "run_times": {"this_property": ["HSE06 single point (4 atoms, 72 k-points): 10 s on 16 vCPUs (Intel Xeon).", "HSE06 DFPT permittivity and Born charges with their ground state (4 atoms, 72 k-points): 24 min on 16 vCPUs (Intel Xeon).", "r²SCAN DFPT permittivity and Born charges with their ground state (4 atoms, 72 k-points): 81 s on 4 vCPUs (Intel Xeon).", "r²SCAN DFPT permittivity and Born charges with their ground state (4 atoms, 180 k-points, 720-point k-mesh for the field's response in a reduced basis, 1,920-point k-mesh for the sum of the electric susceptibility): 2.3 min on 16 vCPUs (Intel Xeon).", "Together these used 7.2 vCPU-hours."]}}